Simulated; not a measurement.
{"formula": "Ba3Bi2O", "space_group": "Pbam", "property": "refractive index and optical absorption", "method": {"name": "r²SCAN with spin–orbit coupling, by independent particles, with the shift that would give HSE06's gap without the coupling, and without excitons, local fields or phonons", "program": "dft", "known_error": "In our tests it missed 15 measured gaps of compounds of Tl, Pb or Bi by 0.4 eV on average, mostly too low, and eight refractive indices were 4% too high."}, "notes": ["Each transition is smeared by 0.1 eV, which limits how well an onset is placed.", "The remaining notes are on the crystal's structure and ground state.", "The ground state's band edges weren't searched for again with spin–orbit coupling, so its gap with that may be too wide. The ground state's two gaps alone don't show whether spin–orbit coupling has inverted the bands.", "Without spin–orbit coupling, the gap in r²SCAN+rVV10 of a compound of Pb, Bi or Po can be far wider than the real one, as it is in PbTe and Bi₂Te₃.", "With spin–orbit coupling a gap in r²SCAN+rVV10 is usually too narrow, unless the bands are inverted, so it needn't be nearer the real one than the gap without."], "caution": "Some of these results are doubtful; see the notes after them.", "values": {"refractive_index_at_long_wavelengths": 3.3, "electronic_permittivity": 10.9, "refractive_index_at_589_nm": 2.99, "refractive_index_at_589_nm_by_polarisation": {"along a": 2.85, "along b": 2.95, "along c": 3.24}, "birefringence_at_long_wavelengths": 0.704, "birefringence_at_589_nm": 0.391, "abbe_number": null, "onset_of_direct_absorption_at_1_per_μm_eV": 0.6, "onset_above_band_gap_eV": 0.18, "onset_of_direct_absorption_at_10_per_μm_eV": 1.34, "direct_absorption_at_589_nm_per_μm": 20, "efficiency_of_an_ideal_solar_cell_0.5_μm_thick_by_direct_absorption_percent": 9.6}, "structure": {"cell": {"a": 12.649, "b": 12.973, "c": 5.121}, "sites": [["Ba", "4g", 0.0325, 0.1702, 0], ["Ba", "4g", 0.1795, 0.5179, 0], ["Ba", "4h", 0.2445, 0.7357, 0.5], ["Bi", "4h", 0.0136, 0.3837, 0.5], ["Bi", "4h", 0.1162, 0.974, 0.5], ["O", "4g", 0.2291, 0.1892, 0]], "relaxed_in": "r²SCAN+rVV10", "starting_structure": "a guess, made by putting other elements into another crystal's structure, and relaxing or resizing it with learned potentials"}, "ground_state": {"method": "r²SCAN+rVV10", "program": "dft", "energy_above_hull_meV_per_atom": 28, "magnetic_order": "none"}, "notes_on_the_results": {"notes": ["Every transition is moved up by 0.20 eV, which without the coupling would make the least direct gap 0.71 eV, as in HSE06. The coupling narrows r²SCAN's least direct gap by 0.14 eV, to 0.37 eV, which the shift makes 0.57 eV. It narrows r²SCAN's band gap by 0.20 eV, and the same change turns the 0.62 eV in HSE06 into 0.41 eV.", "The absorption at 589 nm is rough: near that height above the edge, a sum on this k-mesh without the coupling is up to 20% off the converged absorption. The absorption that is given below without the coupling is the converged one.", "Some polarisation reaches 1 per μm at 0.57 eV, and at 0.77 eV all of them do, a spread of 0.19 eV. By axis, it is first reached at 0.59 eV along a, 0.57 eV along b and 0.77 eV along c.", "Up to 8 eV, the mean ε₂, smoothed by 0.1 eV, has peaks of 7.2 at 1.6 eV and 9.7 at 4.0 eV.", "Light of 589 nm lies above the direct gap, so the index there is the real part of a complex one, which we haven't tested and which can change fast with the wavelength. The mean index rises by 0.0025 from 656 to 486 nm, for an Abbe number of 803.5, which doesn't count, since the crystal absorbs at or near those wavelengths.", "Sunlight (AM1.5G) offers 66.8 mA/cm² above the band gap of 0.41 eV, of which a film 500 nm thick on a mirror, with no reflection at its front, absorbs 62.3 by direct transitions. With only the radiative loss of a perfect absorber with that gap, a film's efficiency would be 9.6%.", "Without the coupling, by the same functional and shift, absorption would reach 1 per μm at 1.04 eV, which is 0.42 eV above its band gap of 0.62 eV; the spread between polarisations would be 0.43 eV; at 589 nm the absorption would be 11 per μm and the index 3.35; a film's efficiency would be 14.9%."]}, "run_times": {"this_property": ["r²SCAN single point (24 atoms, 12 k-points): 30 s on 4 vCPUs (AMD EPYC).", "r²SCAN single point (24 atoms, 60 k-points): 18 s on 16 vCPUs (AMD EPYC).", "r²SCAN single point with band energies, 5 runs (24 atoms, 36 k-points): from 14 s (bands at 10 k-points) to 40 s (bands at 62 k-points) on 16 vCPUs (AMD EPYC), summing to 2.2 min.", "HSE06 single point with band energies (24 atoms, 8 k-points, bands at 8 k-points): 31 s on 32 vCPUs (AMD EPYC).", "r²SCAN+SOC single point with band energies (24 atoms, 24 k-points, with a search for the band edges over many further k-points): 53 s on 16 vCPUs (AMD EPYC).", "r²SCAN+SOC ground state and band symmetries (24 atoms, 24 k-points): 8.9 min on 16 vCPUs (AMD EPYC).", "r²SCAN+SOC single point with independent-particle optics (24 atoms, 63 k-points, 504-point k-mesh for the optics, 670 bands): 29 min on 16 vCPUs (AMD EPYC).", "r²SCAN single point with independent-particle optics (24 atoms, 63 k-points, 504-point k-mesh for the optics, 335 bands): 6.2 min on 16 vCPUs (AMD EPYC).", "r²SCAN single point with independent-particle optics (24 atoms, 40 k-points, 20-point k-mesh for the optics, 335 bands, k·p interpolation between the k-points): 6.2 min on 4 vCPUs (AMD EPYC).", "Together these used 13 vCPU-hours."]}}